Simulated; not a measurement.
{"formula": "TaCo3In2", "space_group": "P4/mmm", "property": "altermagnetism and spin splitting", "method": {"name": "r²SCAN", "program": "dft", "known_error": "Its classing of a given order agreed with a second analysis for all 137 antiferromagnets in our tests, so it is as sure as the calculated order and structure."}, "notes": ["The values leave out spin–orbit coupling.", "The remaining notes are on the crystal's structure and ground state.", "r²SCAN puts the magnetic metals Cr, Fe and Co too low in energy beside many of their compounds, so one that has been made can seem unstable, most of all where that element is among its competing phases.", "r²SCAN can give a metal moments that are too large, or that the real one lacks, and can choose the wrong order."], "structure": {"cell": {"a": 3.115, "c": 9.208}, "sites": [["Ta", "1a", 0, 0, 0], ["Co", "1d", 0.5, 0.5, 0.5], ["Co", "2h", 0.5, 0.5, 0.1483], ["In", "2g", 0, 0, 0.3321]], "relaxed_in": "r²SCAN", "starting_structure": "a guess, made by putting other elements into a known structure and scaling its cell"}, "values": {"is_altermagnet": false, "largest_spin_moment_within_a_sphere_μB": 1.18}, "ground_state": {"method": "r²SCAN", "program": "dft", "energy_above_hull_meV_per_atom": 89, "magnetic_order": "antiferromagnetic"}, "notes_on_the_results": {"notes": ["In the calculated order, spins are opposed in all of the Co2–Co2 pairs at 2.73 Å and in none of the Co1–Co1 pairs at 3.12 Å. An element's sites are numbered as they come in the structure. The real crystal's pattern can be another.", "It isn't an altermagnet, since a translation takes one spin's atoms to the other's, which makes the two spins' bands the same at every k-point. None of the orders that were searched is one."]}}